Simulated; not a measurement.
{"formula": "Mg2Rh4SnGe", "space_group": "P4/mmm", "property": "band gap", "method": {"name": "HSE06, without phonons or spin–orbit coupling", "program": "dft", "known_error": "In our tests HSE06 closed several narrow gaps, of up to 0.3 eV, and an optical one of 0.75 eV. A zero can also be false where the real crystal has a lower symmetry."}, "structure": {"cell": {"a": 4.35, "c": 6.211}, "sites": [["Mg", "1a", 0, 0, 0], ["Mg", "1d", 0.5, 0.5, 0.5], ["Rh", "4i", 0, 0.5, 0.2392], ["Sn", "1b", 0, 0, 0.5], ["Ge", "1c", 0.5, 0.5, 0]], "relaxed_in": "r²SCAN", "starting_structure": "a calculated one from the Open Quantum Materials Database"}, "values": {"band_gap_eV": 0.0, "band_gap_with_spin_orbit_eV": null}, "ground_state": {"method": "r²SCAN", "program": "dft", "energy_above_hull_meV_per_atom": 9, "band_gap_eV": 0.0, "band_gap_with_spin_orbit_eV": 0.0, "magnetic_order": "none"}, "notes_on_the_results": {"notes": ["HSE06 with spin–orbit coupling wasn't run, since so plain a metal would have no gap with it either."]}, "run_times": {"this_property": ["HSE06 single point with band energies (8 atoms, 108 k-points, bands at 7 k-points): 78 s on 16 vCPUs (AMD EPYC)."]}}